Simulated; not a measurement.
{"formula": "Zr3RuCu", "space_group": "Cmcm", "property": "plasma frequency and Fermi velocity", "method": {"name": "r²SCAN", "program": "The DFT code and BoltzTraP2 26.3.1", "known_error": "In our tests on 28 metals, its plasma frequencies missed the measured ones by 13% in the median and were mostly too high, most of all in the magnets Fe and FeSn, at 1.7 and 2.6 times the measured."}, "notes": ["BoltzTraP2 interpolated the bands from 192 irreducible k-points. The sums over the Fermi surface are at 300 K, without spin–orbit coupling. The plasma frequency is Drude's, unscreened. All electrons are taken to have one mean free path λ, which isn't calculated. Correlations that make electrons heavier are left out."], "values": {"plasma_frequency_eV": 2.91, "rms_fermi_velocity_1e5_m_per_s": 2.68, "resistivity_times_mean_free_path_1e-16_ohm_m2": 17.2, "lowest_plasma_frequency_eV": 2.6, "highest_plasma_frequency_eV": 3.41, "resistivity_times_mean_free_path_along_best_axis_1e-16_ohm_m2": 12.8, "resistivity_times_mean_free_path_along_worst_axis_1e-16_ohm_m2": 21.5}, "structure": {"cell": {"a": 4.623, "b": 17.239, "c": 4.644}, "sites": [["Zr", "4c", 0, 0.0612, 0.25], ["Zr", "4c", 0, 0.2495, 0.25], ["Zr", "4c", 0, 0.4388, 0.25], ["Ru", "4c", 0, 0.6588, 0.25], ["Cu", "4c", 0, 0.8443, 0.25]], "relaxed_in": "r²SCAN", "starting_structure": "a calculated one from the Alexandria database"}, "ground_state": {"method": "r²SCAN", "program": "dft", "energy_above_hull_meV_per_atom": 49, "magnetic_order": "none"}, "notes_on_the_results": {"notes": ["The plasma frequency is 3.41 eV along c, 2.63 along b and 2.60 along a, with a root mean square of 2.91. On their own k-mesh, these sums have 0.83 states per eV and atom at the Fermi level.", "The resistivity times λ is 12.8 × 10⁻¹⁶ Ω m² along c, 20.1 along a and 21.5 along b, with a harmonic mean of 17.2."]}, "run_times": {"this_property": ["r²SCAN single point with band energies, 3 runs (10 atoms, 280 k-points): from 11 s (bands at 84 k-points) to 24 s (bands at 320 k-points) on 16 vCPUs (AMD EPYC), summing to 53 s.", "BoltzTraP2, band interpolation and Boltzmann transport, 2 runs (10 atoms, 8 bands): 3 s (84 irreducible k-points) and 3 s (192 irreducible k-points) on 4 vCPUs (AMD EPYC).", "Together these used 15 vCPU-minutes."]}}